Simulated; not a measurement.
{"formula": "La2Pd2Cu", "space_group": "Immm", "property": "electric field gradients and quadrupole couplings", "method": {"name": "r²SCAN", "program": "our DFT code", "known_error": "In our tests on 74 crystals, 83 quadrupole couplings of various elements lay typically 10% from the measured ones, and within 25% four times in five, though small ones can be far off."}, "notes": ["The gradients are for atoms at rest. Vzz is the tensor's principal value of largest size. A coupling is the size of eQVzz/h, for the isotope's tabulated quadrupole moment Q (Stone, IAEA, INDC(NDS)-0833, 2021).", "The gradient at Pd is what is left of large parts that cancel. In our repeats of gradients over 0.3 × 10²¹ V/m² that passed our other checks, our DFT code's and VASP's sizes differed by over a quarter at 3 of 36 sites of Pd and 12 of 55 of Pt."], "caution": "Some of these results are doubtful; see the notes after them.", "values": {"sites": {"La": {"Vzz_1e21_V_per_m2": -6.07, "asymmetry": 0.97, "isotope": "139La", "quadrupole_coupling_size_MHz": 30.2, "highest_NQR_line_MHz": 5.82}, "Pd": {"Vzz_1e21_V_per_m2": 15.7, "asymmetry": 0.27, "isotope": "105Pd", "quadrupole_coupling_size_MHz": 251, "highest_NQR_line_MHz": 74.2}, "Cu": {"Vzz_1e21_V_per_m2": -5.78, "asymmetry": 0.98, "isotope": "63Cu", "quadrupole_coupling_size_MHz": 30.7, "highest_NQR_line_MHz": 17.7}}}, "structure": {"cell": {"a": 4.586, "b": 5.675, "c": 8.558}, "sites": [["La", "4i", 0, 0, 0.3057], ["Pd", "4g", 0, 0.251, 0], ["Cu", "2b", 0, 0.5, 0.5]], "relaxed_in": "r²SCAN", "starting_structure": "a calculated one from the Alexandria database"}, "ground_state": {"method": "r²SCAN", "program": "our DFT code", "energy_above_hull_meV_per_atom": 68, "magnetic_order": "none"}, "notes_on_the_results": {"notes": ["By Löwdin's projections, Cu's d orbitals hold 9.74 electrons, and dxy + dx²−y² − (dxz + dyz)/2 − dz² is 0.00, with z along the axis of Vzz. These counts move charge from anions to cations, so they compare only between sites with like neighbours, and to about 0.03 electron. A positive imbalance makes Vzz more positive, but uneven p orbitals, which aren't counted, often outweigh it.", "At La and Pd, a coarser mesh of k-points may change the gradient by up to a quarter, or by 0.04 × 10²¹ V/m² where it is small.", "Where the asymmetry is near 1, Vzz's sign and axis say little.", "The remaining notes are on the crystal's structure and ground state.", "Another structure of this formula, one from Alexandria in space group C2/m, lies 29 meV per atom below the crystal."]}, "run_times": {"this_property": ["Our DFT code, r²SCAN single point with electric field gradients (5 atoms, 3,456 k-points): 26 s on 16 vCPUs (Intel Xeon).", "Our DFT code, r²SCAN single point with electric field gradients (5 atoms, 1,600 k-points): 23 s on 4 vCPUs (AMD EPYC).", "Our DFT code, r²SCAN single point (5 atoms, 864 k-points): 45 s on 4 vCPUs (Intel Xeon).", "Together these used 11 vCPU-minutes."]}}